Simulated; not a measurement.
{"formula": "La8PtCu2", "space_group": "C2/m", "property": "plasma frequency and Fermi velocity", "method": {"name": "r²SCAN", "program": "The DFT code and BoltzTraP2 26.3.1", "known_error": "In our tests on 28 metals, its plasma frequencies missed the measured ones by 13% in the median and were mostly too high, most of all in the magnets Fe and FeSn, at 1.7 and 2.6 times the measured."}, "notes": ["BoltzTraP2 interpolated the bands from 3946 irreducible k-points. The sums over the Fermi surface are at 300 K, without spin–orbit coupling. The plasma frequency is Drude's, unscreened. All electrons are taken to have one mean free path λ, which isn't calculated. Correlations that make electrons heavier are left out."], "values": {"plasma_frequency_eV": 2.45, "rms_fermi_velocity_1e5_m_per_s": 2.83, "resistivity_times_mean_free_path_1e-16_ohm_m2": 24.8, "lowest_plasma_frequency_eV": 1.95, "highest_plasma_frequency_eV": 2.82, "resistivity_times_mean_free_path_along_best_axis_1e-16_ohm_m2": 19.0, "resistivity_times_mean_free_path_along_worst_axis_1e-16_ohm_m2": 36.2}, "structure": {"cell": {"a": 18.622, "b": 5.196, "c": 6.954, "beta": 100.96}, "sites": [["La", "4i", 0.0872, 0, 0.4416], ["La", "4i", 0.1669, 0, -0.0296], ["La", "4i", 0.3007, 0, 0.6519], ["La", "4i", 0.4664, 0, 0.2077], ["Pt", "2a", 0, 0, 0], ["Cu", "4i", 0.3104, 0, 0.2495]], "relaxed_in": "r²SCAN", "starting_structure": "a calculated one from the Alexandria database"}, "ground_state": {"method": "r²SCAN", "program": "dft", "energy_above_hull_meV_per_atom": 39, "magnetic_order": "none"}, "notes_on_the_results": {"notes": ["The plasma frequency is 2.82 eV along b, 2.51 at 22° from c and 1.95 at 11° from [101], with a root mean square of 2.45. On their own k-mesh, these sums have 0.86 states per eV and atom at the Fermi level.", "The resistivity times λ is 19.0 × 10⁻¹⁶ Ω m² along b, 24.5 at 20° from c and 36.2 at 10° from [101], with a harmonic mean of 24.8."]}, "run_times": {"this_property": ["r²SCAN single point with band energies, 13 runs (11 atoms, 162 k-points): from 18 s (bands at 69 k-points) to 61 s (bands at 986 k-points) on 16 vCPUs (AMD EPYC), summing to 9.2 min.", "BoltzTraP2, band interpolation and Boltzmann transport, 4 runs (11 atoms): from 2 s (9 bands, 69 irreducible k-points) to 8 s (11 bands, 1,403 irreducible k-points) on 4 vCPUs (Intel Xeon), summing to 15 s.", "BoltzTraP2, band interpolation and Boltzmann transport (11 atoms, 11 bands, 3,946 irreducible k-points): 41 s on 32 vCPUs (AMD EPYC).", "Together these used 2.8 vCPU-hours."]}}